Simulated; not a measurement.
{"formula": "BaWO4", "space_group": "I4_1/a", "property": "core-level binding energy in X-ray photoemission", "of": {"line": "W 4f7/2"}, "method": {"name": "HSE06 without the valence electrons' spin–orbit coupling, with a core electron taken out of one atom in a supercell of 72 atoms, and the valence electrons relaxed (ΔSCF)", "program": "dft", "known_error": "In our tests without moments, this calculation in HSE06 put 15 measured lines of elements past Ti too low by 0.4 to 2.8 eV, so only differences between one element's crystals should be set against measurements."}, "notes": ["The hole leaves the supercell charged. The DFT code adds 0.59 eV for its periodic images, with the electrons' permittivity of 3.3 that it gives in r²SCAN.", "Counted from the valence band's top, an energy tells as much of that top as of the atom's charge, and a spectrum that is counted from the Fermi level would lie higher.", "The energies are the calculation's own, with no measured line to set their scale. In the supercell, the DFT code's search for a lower state of the electrons was off. Satellites, vibrations and surfaces are left out.", "The remaining notes are on the crystal's structure and ground state.", "In a wide-gap oxide of Ti, V, Nb, Ta, Mo or W, the gap in r²SCAN is typically 0 to 15% below the measured edge of absorption, by our tests."], "values": {"binding_energy_from_the_valence_band_top_eV": 31.68, "counted_from": "the valence band's top"}, "structure": {"origin_choice": 2, "cell": {"a": 5.644, "c": 12.683}, "sites": [["Ba", "4a", 0, 0.25, 0.125], ["W", "4b", 0, 0.25, 0.625], ["O", "16f", 0.125, 0.0197, 0.7036]], "relaxed_in": "r²SCAN", "starting_structure": "a calculated one from the Materials Project"}, "ground_state": {"method": "r²SCAN", "program": "dft", "energy_above_hull_meV_per_atom": 0, "magnetic_order": "none"}, "notes_on_the_results": {"notes": ["The same calculation in plain r²SCAN gives 32.77 eV. Part of that difference is the core's own, and alike in all of the element's crystals.", "The remaining notes are on the crystal's structure and ground state.", "The crystal's relaxation began in space group C2/c with 12 atoms in the primitive cell, and ended within 0.03 Å of the higher symmetry of space group I4_1/a."]}, "run_times": {"this_property": ["HSE06 single point (12 atoms, 24 k-points): 15 s on 16 vCPUs (AMD EPYC).", "r²SCAN DFPT permittivity and Born charges with their ground state (12 atoms, 45 k-points, 45-point k-mesh for the density and further k-points of its own for the field's response): 12 s on 16 vCPUs (AMD EPYC).", "pydefect, image-charge correction: 3 s on 4 vCPUs (AMD EPYC).", "HSE06 ΔSCF core-level binding energy from a ground state and a spin-polarised core-hole run (72 atoms, 4 k-points): 12 min on 32 vCPUs (AMD EPYC).", "r²SCAN single point (12 atoms, 24 k-points): 6 s on 4 vCPUs (AMD EPYC).", "r²SCAN ΔSCF core-level binding energy from a ground state and a spin-polarised core-hole run (72 atoms, 4 k-points): 34 s on 16 vCPUs (AMD EPYC).", "Together these used 6.9 vCPU-hours."]}}